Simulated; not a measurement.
{"formula": "Cs2AuHCl6", "space_group": "I4/mmm", "property": "orbital make-up of the electronic states", "method": {"name": "r²SCAN+rVV10, with Löwdin's projections of the states", "program": "our DFT code", "known_error": "In our tests on 61 crystals, our DFT code and VASP agreed within 0.05 eV on a centre and 1 point on a share nine times in ten, but another choice of orbitals often changes a share by 10 to 60% of itself, and typically moves a centre by 0.1 eV, or by 0.3 for an early metal's d and 0.7 for a metal's p."}, "notes": ["Our DFT code projects the states on free atoms' orbitals, made orthogonal by Löwdin's method, and our own script averages over energy, so counts and shares are approximate.", "A shell's centre is the mean energy of the middle 80% of its filled states, over all its element's atoms, and its marks are the means around their 10% and 90% points. Its count includes its share of the bonds, so a formally empty shell has one too.", "Energies are from the valence-band top, and states are counted down to −12 eV, or −17 for Cs 5p and Cl 3p. A shell may have gaps between its marks, so its centre is a mean and needn't be a level. Weight in a distant band can pull a mark far out, and the centre too.", "The shares of the highest filled and the lowest empty state are means over any states that are degenerate with them. Those within 0.3 eV can differ, since a flatter band nearby can outweigh that state.", "The rest of the states lies in shells that aren't named, such as most elements' outer s, or in no orbital, as between the atoms. Most metals' empty p shells aren't projected on, so their neighbours' counts and shares take in part of that weight.", "The empty d shell of Cs isn't projected on, so the other atoms' shares take in part of that weight.", "These states are calculated without spin–orbit coupling, which would split Au 5d and Cs 5p.", "The remaining notes are on the crystal's structure and ground state.", "In our tests on compounds of Rh, Ir, Pd, Pt or Au with oxygen or a halogen, the gap in r²SCAN+rVV10 was typically 30 to 50% narrower than HSE06's, which may itself be too wide."], "structure": {"cell": {"a": 7.546, "c": 9.658}, "sites": [["Cs", "4d", 0, 0.5, 0.25], ["Au", "2a", 0, 0, 0], ["H", "2b", 0, 0, 0.5], ["Cl", "4e", 0, 0, 0.3378], ["Cl", "8h", 0.2157, 0.2157, 0]], "relaxed_in": "r²SCAN+rVV10", "starting_structure": "a calculated one, made by putting other elements into a structure from the Materials Project or the Crystallography Open Database and relaxing it with the learned potential PET-OMat"}, "values": {"filled_shells": {"Cs 5p": {"electrons_per_atom": 6.0, "centre_eV": -6.1, "lower_mark_eV": -6.2, "upper_mark_eV": -5.7}, "Au 5d": {"electrons_per_atom": 9.0, "centre_eV": -3.62, "lower_mark_eV": -5.4, "upper_mark_eV": -0.9}, "H 1s": {"electrons_per_atom": 0.5, "centre_eV": -4.59, "lower_mark_eV": -4.9, "upper_mark_eV": -3.4}, "Cl 3p": {"electrons_per_atom": 5.5, "centre_eV": -1.52, "lower_mark_eV": -4.4, "upper_mark_eV": -0.3}}, "shares_within_0.3_eV_of_the_valence_band_top_percent": {"Cl 3p": 92, "Au 5d": 6, "the rest": 1}, "shares_within_0.3_eV_of_the_conduction_band_bottom_percent": {"Cl 3p": 65, "Au 5d": 31, "the rest": 4}, "shares_of_the_highest_filled_state_percent": {"Cl 3p": 86, "Au 5d": 12, "the rest": 2}, "shares_of_the_lowest_empty_state_percent": {"Cl 3p": 63, "Au 5d": 33, "the rest": 5}}, "ground_state": {"method": "r²SCAN+rVV10", "program": "our DFT code", "energy_above_hull_meV_per_atom": 0, "magnetic_order": "none"}, "notes_on_the_results": {"notes": ["The highest energy at which Cs 5p holds most of the states is −5.96 eV, and the next band begins 0.35 eV above that."]}, "run_times": {"this_property": ["Our DFT code, r²SCAN+rVV10 single point with density of states (10 atoms, 5×5×5 k-mesh, 11×11×11 k-mesh for the density of states): 12 s on 16 vCPUs (AMD EPYC)."]}}